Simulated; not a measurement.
{"formula": "C4H10N2S", "space_group": "P2_1/c", "property": "Bader charges", "method": {"name": "r²SCAN+rVV10, with Bader's analysis of the density", "program": "our DFT code", "known_error": "In our tests on over 100 crystals, our DFT code's and VASP's mean charges of an element differed by 0.01 e in the median, and by about 0.3 e at most, in perchlorates, where our DFT code's match a calculation with all the electrons."}, "notes": ["Sites are numbered by element in the order of the structure's list, and are given only where an element's atoms differ by 0.05 e or more.", "A Bader charge is not an oxidation state: in a salt it's usually smaller, and in an alloy it also counts how the atoms share the space.", "Our own script averages the atoms' charges, and gives any maximum of the density on a bond between two like atoms of a non-metal or metalloid to those atoms.", "The remaining notes are on the crystal's structure and ground state.", "In a crystal of molecules, the gap in r²SCAN+rVV10 was typically 35 to 45% narrower than by G₀W₀ in our tests."], "values": {"mean_charges_e": {"C": 0.46, "H": 0.09, "N": -1.28, "S": -0.16}, "charges_of_unlike_sites_e": {"C1": 0.34, "C2": 0.29, "C3": 0.84, "C4": 0.36, "H1": 0.05, "H2": 0.08, "H3": 0.06, "H4": 0.04, "H5": 0.02, "H6": 0.06, "H7": 0.05, "H8": 0.03, "H9": 0.46, "H10": 0.02}, "mean_basin_volumes_Å3": {"C": 8.4, "H": 6.0, "N": 12.4, "S": 29.0}}, "structure": {"cell": {"a": 4.841, "b": 11.53, "c": 11.12, "beta": 105.22}, "sites": [["C", "4e", 0.0071, 0.1364, 0.3275], ["C", "4e", 0.0761, 0.0939, 0.1161], ["C", "4e", 0.3164, 0.243, 0.7379], ["C", "4e", 0.3844, 0.6253, 0.8631], ["H", "4e", 0.0284, 0.644, 0.467], ["H", "4e", 0.0666, 0.5241, 0.3733], ["H", "4e", 0.0958, 0.7122, 0.1443], ["H", "4e", 0.1532, 0.5696, 0.2074], ["H", "4e", 0.1651, 0.1032, 0.4095], ["H", "4e", 0.1996, 0.6257, 0.7818], ["H", "4e", 0.272, 0.0547, 0.1029], ["H", "4e", 0.3121, 0.6353, 0.9476], ["H", "4e", 0.3642, 0.2317, 0.0604], ["H", "4e", 0.492, 0.5415, 0.8654], ["N", "4e", 0.1383, 0.1657, 0.2278], ["N", "4e", 0.4248, 0.2209, 0.6405], ["S", "4e", 0.4058, 0.1578, 0.8672]], "relaxed_in": "r²SCAN+rVV10", "starting_structure": "a measured one from the Crystallography Open Database"}, "ground_state": {"method": "r²SCAN+rVV10", "program": "our DFT code", "energy_above_hull_meV_per_atom": 131, "magnetic_order": "none"}, "run_times": {"this_property": ["Our DFT code, r²SCAN+rVV10 single point with Bader charges (68 atoms, 72 k-points): 33 s on 16 vCPUs (AMD EPYC)."]}}